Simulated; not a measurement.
{"formula": "Ag2SnAsTe4", "space_group": "P2/m", "property": "Bader charges", "method": {"name": "r²SCAN+rVV10, with Bader's analysis of the density", "program": "our DFT code", "known_error": "In our tests on over 100 crystals, our DFT code's and VASP's mean charges of an element differed by 0.01 e in the median, and by about 0.3 e at most, in perchlorates, where our DFT code's match a calculation with all the electrons."}, "notes": ["Sites are numbered by element in the order of the structure's list, and are given only where an element's atoms differ by 0.05 e or more.", "A Bader charge is not an oxidation state: in a salt it's usually smaller, and in an alloy it also counts how the atoms share the space.", "Our own script averages the atoms' charges, and gives any maximum of the density on a bond between two like atoms of a non-metal or metalloid to those atoms.", "Electrons between the atoms, as in an electride, count as an atom's unless the density has a maximum there.", "The values leave out spin–orbit coupling."], "structure": {"cell": {"a": 7.277, "b": 4.196, "c": 7.273, "beta": 109.43}, "sites": [["Ag", "1a", 0, 0, 0], ["Ag", "1e", 0.5, 0.5, 0], ["Sn", "1f", 0, 0.5, 0.5], ["As", "1g", 0.5, 0, 0.5], ["Te", "2m", 0.2597, 0, 0.7573], ["Te", "2n", 0.2579, 0.5, 0.2496]], "relaxed_in": "r²SCAN+rVV10", "starting_structure": "a calculated one from the Alexandria database"}, "values": {"mean_charges_e": {"Ag": 0.19, "Sn": 0.75, "As": 0.18, "Te": -0.33}, "charges_of_unlike_sites_e": {"Te1": -0.37, "Te2": -0.28}, "mean_basin_volumes_Å3": {"Ag": 20.3, "Sn": 22.4, "As": 21.4, "Te": 31.3}}, "ground_state": {"method": "r²SCAN+rVV10", "program": "our DFT code", "energy_above_hull_meV_per_atom": 21, "magnetic_order": "none"}, "run_times": {"this_property": ["Our DFT code, r²SCAN+rVV10 single point with Bader charges (8 atoms, 420 k-points): 14 s on 16 vCPUs (AMD EPYC)."]}}